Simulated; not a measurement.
{"formula": "CaScOsO6", "space_group": "P-31c", "property": "relaxed structure and formation energy", "method": {"name": "r²SCAN", "program": "dft", "known_error": "On oxides and halides in our tests, it missed measured formation enthalpies by 0.07 eV per atom and volumes by 1% on average. Its competing phases and elements may have used any of our builds. Put on one zero, their energies agreed within 0.13 meV per atom in nine of ten, but about one magnetic run in fifty ended in another state."}, "notes": ["A learned potential took the relaxation's first steps, and DFT finished it. No distortion of lower symmetry was looked for, except any that an order of spins or orbitals brings, so the crystal may be unstable against one.", "The values with spin–orbit coupling rest on a further run, with no atom moved and the spins started along c. All the others leave it out.", "The hull is built from a list of measured and predicted phases of these elements, in the same method. Most of those were relaxed by a learned potential and then loosely by DFT, which in a few left the potential's cell as it was.", "In our tests the cohesive energies of 22 transition metals missed by 0.4 eV per atom on average, and a compound carries its elements' errors in proportion.", "The states at the Fermi level are averaged over about 0.1 eV.", "The formation energy is relative to fcc Ca, hcp Sc (ferromagnetic in r²SCAN, unlike the real metal; the moments lower that metal by about 40 meV per Sc atom), hcp Os and O₂ molecules.", "Our list of phases has no other structure of this formula, so none was compared.", "Without a U, r²SCAN can turn an insulating oxide or halide with moments into a metal.", "The magnetic orders were compared without spin–orbit coupling, which is strong on Os, and can change which is lowest.", "r²SCAN can give a metal moments that are too large, or that the real one lacks, and can choose the wrong order."], "caution": "Some of these results are doubtful; see the notes after them.", "structure": {"cell": {"a": 5.255, "c": 9.815}, "sites": [["Ca", "2b", 0, 0, 0], ["Sc", "2c", "1/3", "2/3", 0.25], ["Os", "2d", "2/3", "1/3", 0.25], ["O", "12i", 0.0298, 0.3783, 0.6423]], "relaxed_in": "r²SCAN", "before_relaxation": {"source": "a calculated one from the Alexandria database", "space_group": "P-31c", "cell": {"a": 5.306, "c": 9.968}, "sites": [["Ca", "2b", 0, 0, 0], ["Sc", "2c", "1/3", "2/3", 0.25], ["Os", "2d", "2/3", "1/3", 0.25], ["O", "12i", 0.0283, 0.377, 0.6426]]}}, "values": {"formation_energy_eV_per_atom": -2.332, "energy_above_hull_meV_per_atom": 42, "cohesive_energy_eV_per_atom": 5.81, "band_gap_eV": 0.0, "states_at_fermi_level_per_eV_per_atom": 0.33, "unenhanced_sommerfeld_coefficient_mJ_per_K2_per_mol_of_atoms": 0.77, "density_g_per_cm3": 5.25, "volume_Å3_per_atom": 13.04, "magnetic_order": "ferromagnetic", "kind_of_order_is_decided_in_this_method": true, "net_moment_μB_per_formula_unit": 1.0, "formation_energy_with_spin_orbit_eV_per_atom": -2.337, "band_gap_with_spin_orbit_eV": 0.0, "states_at_fermi_level_with_spin_orbit_per_eV_per_atom": 0.33, "dimensions_of_bonding": 3, "is_polar": false, "nearest_neighbours_Å": {"Os–O": 1.88, "Sc–O": 2.09, "Ca–O": 2.37}, "neighbours": {"Ca": "6 O at 2.37 Å [CaO₆ octahedron]", "Sc": "6 O at 2.09 Å [ScO₆ octahedron, angles 75 to 97°]", "Os": "6 O at 1.88 Å [OsO₆ octahedron, angles 86 to 92°]", "O": "1 Os at 1.88 Å, 1 Sc at 2.09 Å (Os–O–Sc 100°) and 1 Ca at 2.37 Å"}, "shortest_distances_of_other_pairs_Å": {"Sc–Os": 3.03, "Ca–Sc": 3.9, "Ca–Os": 3.9}, "lowest_mixture_of_other_formulas": [{"formula": "OsO4", "space_group": "C2/c", "share_of_atoms": 0.333, "formation_energy_eV_per_atom": -1.023, "structure_is_from": "the Materials Project"}, {"formula": "Sc2O3", "space_group": "Ia-3", "share_of_atoms": 0.222, "formation_energy_eV_per_atom": -3.857, "structure_is_from": "the Materials Project"}, {"formula": "Ca3OsO6", "space_group": "P2_1/c", "share_of_atoms": 0.222, "formation_energy_eV_per_atom": -2.506, "structure_is_by_analogy": true}, {"formula": "Ca2ScOsO6", "space_group": "P2_1/c", "share_of_atoms": 0.222, "formation_energy_eV_per_atom": -2.785, "structure_is_from": "the Materials Project"}], "energy_above_that_mixture_meV_per_atom": 42}, "notes_on_the_results": {"notes": ["Through its 6 O, Ca shares corners with 6 Sc and 6 Os. Through its 6 O, Sc shares edges with 3 Os, and corners with 6 Ca. Through its 6 O, Os shares edges with 3 Sc, and corners with 6 Ca.", "The Os ions lie on a symmetry axis and, by a rough count from the net moment, may have their d level partly filled. Uniform strains that split it led to no clearly lower state, but no run started from a Jahn–Teller distortion that alternates from ion to ion. So r²SCAN could have missed a gap that needs such a distortion, or an order of the orbitals or charges."]}, "run_times": {"relaxation_and_ground_state": ["The learned potential PET-MAD, first guess at the structure, which DFT may not use (18 atoms): 13 s on 4 vCPUs (AMD EPYC).", "r²SCAN single point, 7 runs (18 atoms): from 10 s (75 k-points, light settings) to 25 s (75 k-points, spin-polarised, light settings) on 4 vCPUs (Intel Xeon), summing to 2.2 min.", "r²SCAN single point, 11 runs (spin-polarised): from 4 s (18 atoms, 75 k-points, light settings) to 2.5 min (36 atoms, 300 k-points) on 16 vCPUs, summing to 8.0 min.", "r²SCAN relaxation, 6 runs (spin-polarised): from 13 s (18 atoms, 196 k-points, 5 steps) to 68 s (36 atoms, 90 k-points, 6 steps) on 16 vCPUs, summing to 3.8 min.", "r²SCAN single point with band energies, 2 runs (18 atoms, 600 k-points, spin-polarised): 30 s (bands at 21 k-points) and 59 s (bands at 144 k-points) on 16 vCPUs (Intel Xeon).", "r²SCAN single point with density of states (18 atoms, 75 k-points, 600-point k-mesh for the density of states, spin-polarised): 16 s on 16 vCPUs (Intel Xeon).", "r²SCAN+SOC single point with density of states (18 atoms, 75 k-points, 600-point k-mesh for the density of states): 20 s on 16 vCPUs (AMD EPYC).", "Together these used 3.9 vCPU-hours."]}}